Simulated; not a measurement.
{"material": "amorphous SiO₂/largely crystalline HfO₂ with an oxide layer of 50% Al and 50% Ti, at 3.6×10¹⁴ cations/cm²", "family": "thinner and thicker dipole layers between amorphous silica and largely crystalline hafnia", "design": {"dopant": "Al", "codopant": "Ti", "share": 50, "cations": 4}, "added_cations_1e14_per_cm2": {"Al": 1.81, "Ti": 1.81}, "method": "Learned potentials made this structure. NEP89 quenched the two films, and PET-MAD relaxed them, and then, with every mass set to 25 u, melted the middle of the stack at 5000 K, held it at 3200 K for 4.5 ps, cooled it to 1400 K in 9 ps and then to 100 K, and relaxed it. r²SCAN at 500 eV (PAW, Γ point, dipole correction) then relaxed it for up to 12 steps, towards 0.12 eV/Å. Atoms tagged 0 stayed where the potentials put them, and those tagged 2 moved as one body. The undoped stacks' and crystalline oxides' values were calculated beforehand in the DFT code, with the same PAW files. A threshold shift is the vacuum step of a blank, which is the same stack with a layer of HfO₂, less this stack's. The blank's layer has as many cations as this one. What HSE06 adds to the blank is taken from a blank with eight. No cell was tested for whether bonds still join the silica to the hafnia.", "check_against_measurements": "At this dose the method failed its check. With La, Al and Y, mean shifts from the blank were 0.165 V off, where predicting no shift gives 0.166, though the three came out in the measured order. From the stack with no layer, which wasn't the check's zero, they were 0.05 V off. The measured values were interpolated or scaled from other doses, and the other elements and quantities are unchecked at this one. Measured with Al alone, in other stacks: +40 mV for each 10¹⁴/cm² (Suarez-Segovia et al., IEEE Electron Device Letters), and +0.12 V for 0.56 nm of its oxide (Zheng et al., IEEE Transactions on Electron Devices, 2022). Measured with Ti alone, in other stacks: about +0.25 V for 1 nm of its oxide (Maeng et al., Applied Physics Letters 96, 082905, 2010).", "limits": "There is no silicon channel, gate metal or fixed charge, and the layer was put at the interface by hand. The potentials have no explicit long-range electrostatics. PET-MAD's energies favour large dipoles more than r²SCAN's do, so it probably exaggerates differences between layers. The slab's free faces can set its gap. The melt's height is fixed by an assumed volume for each oxide, which the added thickness mostly repeats.", "note": "This is one small glass. Its step scatters from glass to glass by 0.6 to 1.2 V, depending on the layer, so only the mean of many is a prediction. A state's shares are as the DFT code divides it among the atoms, and another division would give other shares.", "zero_of_the_shifts": "The blank only adds HfO₂ to HfO₂, which should shift nothing, yet its vacuum step lies 0.21 ± 0.05 V from that of the stack with no layer, for an unknown cause. So the zero of these shifts is unsure by about that much, and those from the blank were mostly more negative than the measured ones.", "threshold_shift_of_all_cells_V": {"mean": 0.027, "standard_error": 0.071, "cells": 127, "mean_from_the_stack_with_no_layer": 0.244}, "r2SCAN": {"vacuum_step_hafnia_less_silica_eV": -1.162, "slab_gap_eV": 3.353, "highest_filled_state_shares": {"Si": 0.02, "O": 0.95, "Hf": 0.02, "Al": 0.0, "Ti": 0.0}, "lowest_empty_state_shares": {"Si": 0.0, "O": 0.2, "Hf": 0.04, "Al": 0.0, "Ti": 0.75}, "threshold_shift_V": -0.369, "largest_force_left_eV_per_angstrom": 0.157, "dopants": {"Al": {"effective_coordination_number": 3.81, "oxygen_bond_angstrom": 1.744, "share_of_its_oxygens_on_Si": 0.88, "share_of_its_oxygens_on_Hf": 0.12}, "Ti": {"effective_coordination_number": 4.24, "oxygen_bond_angstrom": 1.863, "share_of_its_oxygens_on_Si": 0.12, "share_of_its_oxygens_on_Hf": 0.88}}, "Si_O_Si_bridges": 43, "oxygens_on_one_Si": 10, "O_O_bonds": 0}, "structure_from_the_learned_potentials": {"cell_angstrom": [10.5, 10.5, 27.0], "elements": "Si O O Si O O O O O O O O O O Si O O O O Si O Si O Si O O O Si O O Si O Si Si O O O O O Si O O Si Si Si Si Si O O O O O O Si Si O O O Si Si Si Si O O O O O O Si Si O O O O Hf O O Hf Hf O O Hf O O O O O Hf Hf O O Hf Hf O O Hf O O O O O Hf O O O Hf Hf Hf O O Hf O O O Hf O O O O O O O O Hf O Hf Hf Hf Hf O O O O O O O O Hf Hf Hf Hf O O O O O O Al O O O Ti Al Ti O", "tags": "10011111001101001000000010101101100110010001010000011001001111001111100122122122222111111222112121112121222112121222112211221121211122121222111111111111111", "positions_angstrom": [[4.434, 4.951, 9.26], [6.033, 1.217, 6.11], [3.886, 8.082, 8.426], [6.388, 4.861, 11.531], [0.785, 1.466, 11.595], [1.49, 6.239, 11.487], [9.912, 0.502, 9.649], [7.853, 4.76, 10.824], [4.447, 2.524, 7.836], [1.002, 2.716, 5.073], [3.033, 1.637, 12.773], [10.359, 4.224, 11.481], [8.086, 0.843, 7.795], [1.638, 8.117, 9.734], [3.244, 1.565, 8.366], [6.092, 9.52, 7.642], [2.214, 3.75, 11.382], [9.304, 9.105, 7.844], [6.905, 5.936, 5.838], [1.547, 9.244, 5.676], [5.449, 5.414, 8.088], [9.769, 4.477, 8.305], [0.288, 3.91, 7.205], [2.596, 6.413, 5.8], [8.717, 2.23, 11.411], [10.462, 9.365, 5.397], [0.362, 8.439, 12.418], [6.982, 0.121, 6.812], [6.388, 3.693, 12.625], [5.277, 4.336, 10.428], [2.14, 1.703, 5.688], [6.145, 6.383, 11.822], [9.403, 8.986, 13.001], [4.805, 9.402, 8.613], [7.857, 9.764, 5.744], [9.115, 3.309, 9.176], [1.716, 6.435, 14.308], [8.753, 5.523, 7.615], [1.642, 5.239, 5.202], [2.275, 2.139, 11.415], [5.622, 3.816, 5.937], [9.032, 7.354, 5.781], [8.516, 5.862, 6.051], [8.208, 0.672, 14.904], [4.952, 2.414, 6.286], [9.832, 0.958, 11.19], [9.152, 8.893, 6.209], [4.192, 6.049, 5.78], [2.104, 0.169, 5.136], [2.278, 7.878, 5.094], [9.487, 4.816, 5.19], [2.858, 1.766, 9.924], [2.834, 8.326, 12.313], [5.515, 5.344, 6.453], [2.284, 7.912, 8.177], [5.143, 9.453, 10.156], [2.138, 6.531, 7.354], [2.01, 1.713, 7.324], [8.722, 10.251, 8.853], [1.595, 7.834, 11.378], [1.208, 4.882, 10.682], [9.045, 3.725, 10.752], [3.814, 0.082, 8.204], [1.738, 9.137, 7.28], [0.328, 5.225, 9.316], [9.174, 10.294, 12.061], [2.916, 5.136, 9.388], [7.677, 9.705, 9.96], [6.404, 9.981, 11.016], [0.465, 4.179, 5.615], [3.65, 2.209, 5.338], [6.372, 9.202, 12.403], [7.484, 10.046, 21.861], [2.236, 3.035, 21.878], [7.77, 8.197, 17.845], [2.236, 10.04, 21.866], [4.68, 6.532, 21.927], [2.554, 8.271, 17.771], [6.109, 3.035, 20.387], [9.924, 3.039, 21.924], [7.484, 3.042, 21.854], [0.864, 10.04, 20.394], [9.925, 6.542, 21.918], [6.308, 8.329, 16.478], [6.594, 4.984, 16.182], [3.787, 0.996, 15.749], [9.0, 2.946, 17.967], [5.149, 9.981, 16.523], [7.699, 4.71, 17.753], [2.236, 6.542, 21.877], [4.68, 3.03, 21.922], [0.866, 3.041, 20.403], [2.788, 4.765, 17.874], [1.641, 10.188, 14.352], [10.249, 4.79, 20.109], [2.422, 8.341, 14.271], [2.272, 8.288, 19.915], [9.243, 8.156, 16.382], [6.301, 10.195, 18.262], [1.204, 8.246, 16.191], [7.521, 8.289, 19.91], [10.324, 6.496, 16.738], [10.247, 8.291, 20.103], [8.926, 6.441, 18.144], [2.275, 4.792, 19.922], [8.779, 8.29, 21.492], [3.528, 1.282, 21.5], [7.687, 1.345, 17.833], [1.171, 6.619, 18.274], [7.522, 4.798, 19.905], [2.65, 1.35, 17.816], [4.679, 10.032, 21.925], [6.424, 6.515, 18.26], [9.925, 10.04, 21.917], [8.775, 1.29, 21.488], [7.519, 1.291, 19.903], [7.76, 1.581, 13.745], [3.731, 6.584, 17.734], [10.248, 1.293, 20.104], [4.992, 1.283, 20.103], [1.115, 9.916, 18.222], [6.91, 0.493, 15.915], [4.998, 4.786, 20.112], [3.528, 8.282, 21.5], [3.758, 4.985, 15.71], [5.343, 6.456, 16.15], [8.776, 4.79, 21.492], [10.399, 9.935, 16.567], [6.11, 10.036, 20.392], [1.165, 3.053, 18.256], [3.688, 10.038, 17.963], [9.355, 4.762, 16.239], [2.272, 1.295, 19.915], [4.996, 8.284, 20.109], [9.214, 1.38, 16.009], [7.486, 6.541, 21.871], [6.5, 2.966, 18.247], [0.866, 6.541, 20.4], [6.115, 6.536, 20.397], [3.531, 4.783, 21.505], [10.48, 3.066, 16.609], [3.758, 8.539, 15.811], [9.238, 9.91, 14.494], [3.679, 3.024, 17.832], [1.203, 1.249, 16.385], [1.318, 4.839, 16.432], [8.402, 7.776, 13.177], [7.022, 2.127, 12.328], [1.547, 3.053, 14.621], [8.903, 10.094, 17.914], [6.248, 1.058, 11.26], [2.263, 4.798, 14.79], [6.61, 7.577, 13.001], [2.426, 1.326, 14.521], [5.605, 7.052, 14.335]]}, "structure_after_r2SCAN": {"cell_angstrom": [10.5, 10.5, 27.0], "elements": "Si O O Si O O O O O O O O O O Si O O O O Si O Si O Si O O O Si O O Si O Si Si O O O O O Si O O Si Si Si Si Si O O O O O O Si Si O O O Si Si Si Si O O O O O O Si Si O O O O Hf O O Hf Hf O O Hf O O O O O Hf Hf O O Hf Hf O O Hf O O O O O Hf O O O Hf Hf Hf O O Hf O O O Hf O O O O O O O O Hf O Hf Hf Hf Hf O O O O O O O O Hf Hf Hf Hf O O O O O O Al O O O Ti Al Ti O", "tags": "10011111001101001000000010101101100110010001010000011001001111001111100122122122222111111222112121112121222112121222112211221121211122121222111111111111111", "positions_angstrom": [[4.515, 4.729, 9.222], [6.033, 1.217, 6.11], [3.886, 8.082, 8.426], [6.515, 4.686, 11.522], [0.939, 1.304, 11.643], [1.685, 6.069, 11.408], [10.023, 0.478, 9.577], [8.047, 4.632, 10.998], [4.447, 2.524, 7.836], [1.002, 2.716, 5.073], [3.368, 1.298, 12.582], [10.59, 3.944, 11.365], [8.086, 0.843, 7.795], [1.686, 8.033, 9.718], [3.244, 1.565, 8.366], [6.092, 9.52, 7.642], [2.425, 3.616, 11.522], [9.304, 9.105, 7.844], [6.905, 5.936, 5.838], [1.547, 9.244, 5.676], [5.449, 5.414, 8.088], [9.769, 4.477, 8.305], [0.288, 3.91, 7.205], [2.596, 6.413, 5.8], [8.85, 2.087, 11.319], [10.462, 9.365, 5.397], [0.552, 8.263, 12.248], [6.982, 0.121, 6.812], [6.458, 3.545, 12.653], [5.454, 4.177, 10.352], [2.14, 1.703, 5.688], [6.242, 6.218, 11.759], [9.666, 8.822, 12.859], [4.805, 9.402, 8.613], [7.857, 9.764, 5.744], [9.073, 3.289, 9.113], [2.854, 6.002, 13.965], [8.753, 5.523, 7.615], [1.642, 5.239, 5.202], [2.427, 1.999, 11.448], [5.622, 3.816, 5.937], [9.032, 7.354, 5.781], [8.516, 5.862, 6.051], [8.97, 0.605, 14.726], [4.952, 2.414, 6.286], [9.992, 0.843, 11.146], [9.152, 8.893, 6.209], [4.192, 6.049, 5.78], [2.104, 0.169, 5.136], [2.278, 7.878, 5.094], [9.487, 4.816, 5.19], [2.865, 1.749, 9.896], [3.121, 8.108, 12.168], [5.515, 5.344, 6.453], [2.284, 7.912, 8.177], [5.175, 9.514, 10.146], [2.138, 6.531, 7.354], [2.01, 1.713, 7.324], [8.767, 10.272, 8.836], [1.795, 7.664, 11.334], [1.421, 4.702, 10.618], [9.198, 3.588, 10.706], [3.814, 0.082, 8.204], [1.738, 9.137, 7.28], [0.385, 5.138, 9.326], [9.335, 10.119, 11.93], [2.974, 4.818, 9.374], [7.719, 9.733, 9.94], [6.464, 9.961, 11.005], [0.465, 4.179, 5.615], [3.65, 2.209, 5.338], [6.422, 9.067, 12.328], [8.557, 9.753, 21.621], [3.309, 2.742, 21.638], [8.782, 7.991, 17.541], [3.309, 9.746, 21.626], [5.752, 6.238, 21.687], [3.558, 7.989, 17.577], [7.181, 2.742, 20.147], [10.996, 2.745, 21.684], [8.556, 2.749, 21.614], [1.936, 9.747, 20.154], [10.998, 6.249, 21.678], [7.302, 8.071, 16.116], [7.574, 4.892, 15.873], [4.656, 0.68, 15.534], [10.058, 2.688, 17.778], [6.115, 9.751, 16.421], [8.682, 4.474, 17.47], [3.309, 6.249, 21.637], [5.752, 2.736, 21.682], [1.938, 2.748, 20.163], [3.785, 4.421, 17.628], [2.467, 9.722, 14.391], [11.321, 4.496, 19.869], [3.604, 7.83, 14.093], [3.345, 7.994, 19.674], [10.268, 7.831, 16.059], [7.415, 9.781, 18.057], [2.26, 7.73, 15.914], [8.593, 7.996, 19.669], [11.337, 6.183, 16.55], [11.32, 7.998, 19.863], [9.91, 6.206, 17.917], [3.348, 4.499, 19.681], [9.851, 7.997, 21.251], [4.601, 0.989, 21.26], [8.788, 1.111, 17.616], [2.204, 6.301, 18.068], [8.595, 4.504, 19.665], [3.645, 1.073, 17.584], [5.752, 9.739, 21.685], [7.412, 6.282, 17.996], [10.998, 9.747, 21.677], [9.848, 0.997, 21.248], [8.592, 0.997, 19.663], [8.275, 1.499, 13.66], [4.754, 6.245, 17.535], [11.32, 1.0, 19.864], [6.065, 0.99, 19.863], [2.131, 9.526, 17.888], [7.784, 0.379, 15.84], [6.07, 4.493, 19.872], [4.601, 7.988, 21.26], [4.764, 4.589, 15.557], [6.225, 6.256, 16.04], [9.848, 4.496, 21.252], [11.507, 9.521, 16.14], [7.182, 9.742, 20.152], [2.219, 2.793, 17.998], [4.741, 9.853, 17.91], [10.314, 4.494, 16.026], [3.345, 1.001, 19.675], [6.068, 7.99, 19.869], [10.101, 1.335, 15.634], [8.558, 6.248, 21.631], [7.55, 2.723, 17.989], [1.939, 6.247, 20.16], [7.187, 6.243, 20.157], [4.604, 4.49, 21.265], [11.478, 2.816, 16.343], [4.681, 8.394, 15.887], [9.821, 9.735, 14.304], [4.721, 2.699, 17.631], [2.095, 0.942, 16.195], [2.308, 4.59, 16.175], [8.556, 7.7, 13.054], [7.27, 2.033, 12.402], [2.405, 2.732, 14.532], [9.958, 9.854, 17.48], [6.363, 0.996, 11.419], [3.313, 4.396, 14.562], [6.806, 7.462, 12.828], [3.179, 0.915, 14.415], [5.645, 7.021, 14.14]]}, "run_times": ["melt and quench of 2 cells with the learned potential PET-MAD, 64 runs (155 atoms): 1,878 to 4,129 s each on 4 vCPUs (AMD EPYC, Intel Xeon).", "r²SCAN relaxation, 128 runs (155 atoms): 105 to 705 s each on 16 vCPUs (AMD EPYC, Intel Xeon).", "HSE06 single point, 4 runs (155 atoms): 358 to 824 s each on 16 vCPUs (AMD EPYC, Intel Xeon)."]}